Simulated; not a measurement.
{"formula": "Zr2Rh3Cu", "space_group": "P-3m1", "property": "relaxed structure and formation energy", "method": {"name": "r²SCAN", "program": "dft", "known_error": "On alloys and other crystals with few anions or none in our tests, it missed measured formation enthalpies by 0.05 eV per atom and volumes by 1.5% on average. Its competing phases and elements may have used one too. Put on one zero, their energies agreed within 0.13 meV per atom in nine of ten, but about one magnetic run in fifty ended in another state."}, "notes": ["A learned potential took the relaxation's first steps, and DFT finished it. No distortion of lower symmetry was looked for, except any that an order of spins or orbitals brings, so the crystal may be unstable against one.", "The hull is built from a list of measured and predicted phases of these elements, in the same method. Most of those were relaxed by a learned potential and then loosely by DFT, which in a few left the potential's cell as it was.", "In our tests the cohesive energies of 22 transition metals missed by 0.4 eV per atom on average, and a compound carries its elements' errors in proportion.", "The states at the Fermi level are averaged over about 0.1 eV.", "A label such as Rh1 counts that element's sites, in the structure's order.", "The formation energy is relative to ω-Zr (lower in r²SCAN than its usual form), fcc Rh and fcc Cu.", "Our list of phases has no other structure of this formula, so none was compared."], "structure": {"cell": {"a": 4.499, "c": 5.426}, "sites": [["Zr", "2d", "1/3", "2/3", 0.2007], ["Rh", "1a", 0, 0, 0], ["Rh", "2d", "1/3", "2/3", 0.6933], ["Cu", "1b", 0, 0, 0.5]], "relaxed_in": "r²SCAN", "before_relaxation": {"source": "a guess, made by putting other elements into another crystal's structure, and relaxing or resizing it with learned potentials", "space_group": "P-3m1", "cell": {"a": 4.497, "c": 5.436}, "sites": [["Zr", "2d", "1/3", "2/3", 0.2057], ["Rh", "1a", 0, 0, 0], ["Rh", "2d", "1/3", "2/3", 0.698], ["Cu", "1b", 0, 0, 0.5]]}}, "values": {"formation_energy_eV_per_atom": -0.745, "energy_above_hull_meV_per_atom": 0, "cohesive_energy_eV_per_atom": 6.01, "band_gap_eV": 0.0, "states_at_fermi_level_per_eV_per_atom": 0.32, "unenhanced_sommerfeld_coefficient_mJ_per_K2_per_mol_of_atoms": 0.74, "density_g_per_cm3": 9.68, "volume_Å3_per_atom": 15.85, "magnetic_order": "none", "dimensions_of_bonding": 3, "is_polar": false, "nearest_neighbours_Å": {"Zr–Rh": 2.66, "Rh–Cu": 2.71}, "neighbours": {"Zr": "8 Rh at 2.66 to 2.82 Å, 3 Cu at 3.06 Å and 3 Zr at 3.39 Å", "Rh1": "2 Cu at 2.71 Å, 6 Zr at 2.82 Å and 6 Rh at 3.08 Å", "Rh2": "5 Zr (3 at 2.66, 1 at 2.67 and 1 at 2.75 Å), 3 Cu at 2.80 Å and 3 Rh at 3.08 Å", "Cu": "8 Rh (2 at 2.71 and 6 at 2.80 Å) and 6 Zr at 3.06 Å"}, "lowest_mixture_of_other_formulas": [{"formula": "Zr3Rh4", "space_group": "R-3", "share_of_atoms": 0.518, "formation_energy_eV_per_atom": -0.875, "structure_is_from": "Alexandria"}, {"formula": "ZrRh2Cu", "space_group": "P4/mmm", "share_of_atoms": 0.37, "formation_energy_eV_per_atom": -0.65, "structure_is_from": "Alexandria"}, {"formula": "ZrRhCu4", "space_group": "F-43m", "share_of_atoms": 0.111, "formation_energy_eV_per_atom": -0.304, "structure_is_from": "Alexandria"}], "energy_above_that_mixture_meV_per_atom": -16}, "notes_on_the_results": {"notes": ["The relaxed crystal is itself among the listed phases, one built by analogy with a form of LiZr₂Rh₃.", "No lower state came from starting with parallel spins."]}, "run_times": {"relaxation_and_ground_state": ["The learned potential PET-MAD, first guess at the structure, which DFT may not use (6 atoms): 8 s on 4 vCPUs (AMD EPYC).", "r²SCAN single point, 5 runs (6 atoms): from 9 s (5×5×5 k-mesh, spin-polarised) to 16 s (448 k-points, spin-polarised, light settings) on 4 vCPUs (AMD EPYC), summing to 61 s.", "r²SCAN relaxation (6 atoms, 525 k-points, 5 steps): 19 s on 4 vCPUs (AMD EPYC).", "r²SCAN relaxation (6 atoms, 972 k-points, 4 steps): 9 s on 16 vCPUs (AMD EPYC).", "r²SCAN single point with band energies (6 atoms, 486 k-points, bands at 231 k-points): 16 s on 4 vCPUs (AMD EPYC).", "Together these used 9.3 vCPU-minutes."]}}